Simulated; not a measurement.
{"material": "amorphous Si₃N₄", "defect": "Rh in place of Si", "method": "These results are calculated by density functional theory, in the hybrid HSE06 unless a key names another functional. The film is modelled by 6 periodic cells, with no surface, which were chosen from 32 for a low energy, a wide gap and few dangling bonds. First learned NEP potentials quenched them from the melt at about 20 K/ps and a chosen density, with springs against gas molecules, and the learned PET-MAD-S 1.6 annealed those. r²SCAN then aged each by keeping whichever of over 100 local disturbances lowered it, and r²SCAN+rVV10 relaxed it to zero stress. Plain r²SCAN then relaxed its atoms once more. Each site is a random Si atom of a cell. The film only relaxes about the defect, and isn't melted or annealed with it, so an impurity that was there during growth may be bonded otherwise. Our plane-wave PAW DFT code relaxed each charge at fixed volume and spin, first in r²SCAN (500 eV) from distorted starts and from the neighbouring charges' structures, and then in HSE06 (450 eV) from the best of those, at Γ. Spin–orbit coupling and zero-point motion are left out. Charged cells have Kumagai and Oba's correction, and vertical levels that of Gake et al., both in our own code, with the film's dielectric constants from perturbation theory in r²SCAN, at Γ in one to three of its cells.", "known_error": "In our tests, mostly on vacancies, H and main-group guests in oxides and nitrides, a site's thermodynamic level in HSE06 moved by 0.05 eV in VASP at the same structures (root mean square), by 0.2 in a cell four times as large, and by 0.2 with 60% more starts, which moved a mean of six sites by 0.1. Most hardly moved, and a few by 1 eV or more. Those starts moved HSE06's vertical levels by 0.4 eV, and formation energies in both HSE06 and r²SCAN by 0.2, apart from two sites in Si₃N₄. Where we compared them, HSE06's gaps of such cells lay from about 1.5 eV under measured ones (SiO₂ and AlN) to about 1 over (Nb₂O₅), so whether a level near an edge is in a real film's gap isn't settled.", "check_against_measurements": "We found no measured level of an identified defect in an amorphous nitride. In HSE06, eleven vertical levels in amorphous oxides were 0.9 eV from measured absorption, photoemission and detrapping energies (root mean square), which misses our bar of 0.6, though an absorption also has the attraction that these leave out. The error in a change was 1.2 eV, against 2.1 for predicting none. HSE06's thermodynamic levels in two silicate glasses failed against redox potentials in melts: under 80% of pairs were in order, and changes were worse than predicting none. A melt compensates each charge and these cells don't, and the errors follow the defect's charge, by about 1 eV for each unit.", "warnings": [], "definitions": "A level is the Fermi level at which two relaxed charges are equal in energy, whatever barrier lies between them. A vertical level keeps the atoms of its first charge, and has no attraction between electron and hole. Each method's edges are its own highest filled and lowest empty levels of the same cell with nothing added. They can be tail states, and they and the film's own traps can lie on the miscoordinated atoms that a fast quench leaves. U is the level at which a charge gains an electron less that at which it loses one. It is given only at sites where every carrier is on or beside the defect, and the spin on the Rh changes in both steps with no bond between anions made or broken, so its mean needn't be the difference of the mean levels. A carrier counts as spread if under about half of it lies in a sphere of 15 atoms' volume. So small a cell can't hold a shallow, hydrogen-like state. A state with no unpaired electron is spin-restricted. Each method has its own state of each charge, which is the lowest that it found, except that one with a spread carrier has to be 0.7 eV lower to count, and one with a carrier trapped elsewhere 0.5 eV. Charges that weren't tried can be lower, as the film itself can trap further carriers. A bond is any contact within 0.45 Å of the covalent radii's sum that no third atom bridges at over 80°. Formation energies have the Fermi level at the method's own valence edge, and exchange atoms with fcc Rh and Si. They leave out what the glass itself gained, where undoing the defect shows a gain. If the Rh held all the change, its formal valence would be the charge plus 4. An atom's spin or share is that in its Voronoi cell.", "charges_tried": ["+1", "0", "−1", "−2", "−3"], "site": "1 of 6", "place_angstrom": [2.88, 2.01, 1.82], "bonds_of_the_Si_that_was_there_in_r2scan": "N at 1.77, N at 1.77, N at 1.81, N at 1.82 Å", "the_host_cells_atoms_by_number_of_bonds_in_r2scan": {"N": {"2": 2, "3": 59, "4": 3}, "Si": {"4": 47, "5": 1}}, "structure_before_relaxing_made_from_the_r2scan_host": {"lattice_angstrom": [[10.575, -0.064, 0.261], [-0.064, 10.598, 0.263], [0.263, 0.264, 11.013]], "positions_angstrom": {"N1": [5.86, 10.84, 11.1], "N2": [1.04, 10.21, 10.11], "N3": [1.37, 6.85, 0.72], "N4": [6.43, 2.37, 1.78], "N5": [6.8, 9.66, 8.43], "N6": [8.39, 6.2, 10.45], "N7": [9.11, 1.7, 3.11], "N8": [3.41, 5.21, 10.64], "N9": [2.42, 2.71, 6.55], "N10": [6.67, 8.37, 11.04], "N11": [2.14, 8.82, 8.37], "N12": [4.31, 4.57, 7.54], "N13": [10.57, 7.93, 3.21], "N14": [2.46, 6.14, 8.75], "N15": [5.8, 4.85, 0.33], "N16": [7.61, 4.13, 3.67], "N17": [10.26, 10.36, 1.89], "N18": [6.0, 1.8, 7.98], "N19": [4.03, 0.7, 6.29], "N20": [7.78, 2.88, 6.27], "N21": [1.61, 2.52, 3.01], "N22": [7.38, 2.46, 10.07], "N23": [0.66, 5.0, 5.82], "N24": [8.38, 9.47, 3.97], "N25": [6.26, 0.21, 5.34], "N26": [8.85, 6.24, 7.53], "N27": [10.48, 2.3, 5.57], "N28": [8.78, 1.52, 8.12], "N29": [8.35, 6.68, 4.36], "N30": [3.2, 0.76, 8.81], "N31": [2.04, 1.33, 0.42], "N32": [7.31, 10.53, 1.84], "N33": [10.16, 8.44, 5.83], "N34": [1.06, 0.19, 6.83], "N35": [1.49, 5.61, 3.24], "N36": [4.04, 6.52, 1.69], "N37": [0.43, 5.0, 10.42], "N38": [5.37, 7.15, 4.33], "N39": [10.44, 2.09, 10.45], "N40": [3.53, 3.65, 1.97], "N41": [6.86, 6.54, 2.11], "N42": [10.54, 3.8, 8.13], "N43": [7.3, 8.27, 6.18], "N44": [0.49, 6.99, 7.58], "N45": [6.46, 5.39, 5.93], "N46": [9.54, 5.72, 2.01], "N47": [3.12, 4.54, 4.73], "N48": [3.68, 8.89, 10.78], "N49": [2.29, 3.32, 9.22], "N50": [8.63, 10.54, 10.34], "N51": [7.07, 4.43, 8.45], "N52": [9.64, 9.11, 8.41], "N53": [4.94, 8.86, 2.1], "N54": [4.69, 2.59, 10.42], "N55": [8.99, 0.14, 5.95], "N56": [4.15, 0.78, 2.23], "N57": [5.3, 2.98, 5.49], "N58": [2.66, 7.0, 5.89], "N59": [3.76, 9.32, 4.57], "N60": [6.28, 6.78, 8.38], "N61": [2.3, 9.06, 2.24], "N62": [4.75, 8.52, 6.75], "N63": [8.3, 3.71, 0.99], "N64": [0.56, 10.64, 4.13], "Si65": [5.8, 1.62, 9.67], "Si66": [0.72, 9.53, 2.73], "Si67": [7.63, 9.87, 5.49], "Si68": [2.42, 4.09, 3.21], "Si69": [3.72, 9.75, 2.94], "Si70": [4.95, 8.96, 0.35], "Si71": [2.12, 7.3, 7.59], "Si72": [2.7, 9.78, 9.67], "Si73": [0.77, 0.85, 11.01], "Si74": [4.17, 4.9, 0.93], "Si75": [7.39, 2.81, 8.03], "Si76": [10.58, 10.13, 5.98], "Si77": [6.89, 6.89, 5.23], "Si78": [8.92, 1.62, 9.87], "Si79": [9.34, 8.07, 4.35], "Si80": [0.84, 3.38, 6.35], "Si81": [9.26, 5.02, 0.46], "Si82": [5.87, 5.29, 7.54], "Si83": [10.4, 5.42, 7.49], "Si84": [5.35, 7.23, 2.63], "Si85": [7.79, 5.95, 8.82], "Si86": [7.97, 2.89, 2.5], "Si87": [0.63, 3.56, 9.45], "Si88": [6.81, 3.87, 5.22], "Si89": [6.26, 8.34, 7.6], "Si90": [1.91, 5.74, 4.95], "Si91": [9.7, 7.76, 7.34], "Si92": [5.56, 1.5, 6.33], "Si93": [8.32, 10.19, 8.65], "Si94": [6.71, 3.36, 0.37], "Si95": [8.81, 0.06, 2.5], "Si96": [3.34, 4.7, 8.97], "Si97": [7.46, 9.94, 11.36], "Si98": [8.1, 5.7, 3.0], "Si99": [3.16, 2.06, 9.98], "Si100": [0.45, 6.52, 2.19], "Si101": [6.74, 6.39, 0.4], "Si102": [1.89, 6.0, 10.43], "Si103": [9.05, 1.78, 6.37], "Si104": [3.81, 3.69, 6.05], "Si105": [0.2, 1.76, 3.68], "Si106": [4.66, 10.0, 5.84], "Si107": [2.61, 1.06, 7.12], "Si108": [0.65, 9.73, 8.48], "Si109": [2.79, 7.73, 1.17], "Si110": [4.08, 7.78, 5.33], "Si111": [5.81, 0.81, 1.54], "Rh112": [2.88, 2.01, 1.82]}}, "gap_in_hse06_ev": 4.44, "gap_in_r2scan_ev": 3.48, "levels": [{"charges": "+1/0", "above_valence_edge_in_hse06_ev": 0.6, "below_conduction_edge_in_hse06_ev": 3.83, "above_valence_edge_in_r2scan_ev": 0.25}, {"charges": "0/−1", "above_valence_edge_in_hse06_ev": 1.53, "below_conduction_edge_in_hse06_ev": 2.91, "above_valence_edge_in_r2scan_ev": 1.08}, {"charges": "−1/−2", "above_valence_edge_in_hse06_ev": 2.85, "below_conduction_edge_in_hse06_ev": 1.59, "above_valence_edge_in_r2scan_ev": 2.36}, {"charges": "−2/−3", "above_valence_edge_in_hse06_ev": 4.44, "below_conduction_edge_in_hse06_ev": -0.01, "above_valence_edge_in_r2scan_ev": 2.86, "notes_on_hse06": ["Here it lies above the conduction edge, so charge −3 is at best metastable."]}], "vertical_levels": [{"from_charge": "+1", "to_charge": "0", "above_valence_edge_in_hse06_ev": 1.31, "below_conduction_edge_in_hse06_ev": 3.12}, {"from_charge": "0", "to_charge": "+1", "above_valence_edge_in_hse06_ev": -0.03, "below_conduction_edge_in_hse06_ev": 4.47, "notes_on_hse06": ["Here it lies within the valence band."]}, {"from_charge": "0", "to_charge": "−1", "above_valence_edge_in_hse06_ev": 2.27, "below_conduction_edge_in_hse06_ev": 2.16}, {"from_charge": "−1", "to_charge": "0", "above_valence_edge_in_hse06_ev": 0.81, "below_conduction_edge_in_hse06_ev": 3.63}, {"from_charge": "−1", "to_charge": "−2", "above_valence_edge_in_hse06_ev": 3.62, "below_conduction_edge_in_hse06_ev": 0.82}, {"from_charge": "−2", "to_charge": "−1", "above_valence_edge_in_hse06_ev": 2.04, "below_conduction_edge_in_hse06_ev": 2.39}, {"from_charge": "−2", "to_charge": "−3", "above_valence_edge_in_hse06_ev": 5.34, "below_conduction_edge_in_hse06_ev": -0.9, "notes_on_hse06": ["Here it lies within the conduction band."]}, {"from_charge": "−3", "to_charge": "−2", "above_valence_edge_in_hse06_ev": 3.34, "below_conduction_edge_in_hse06_ev": 1.1}], "u_by_charge_in_hse06_ev": {"0": 0.92, "−1": 1.32, "−2": 1.6}, "states_in_hse06": [{"charge": "+1", "unpaired_electrons": 0, "carriers": "on or beside the defect", "lowest_of_the_charges_tried_at_fermi_levels": "below 0.60 eV", "formation_energy_in_r2scan_ev": 4.75, "correction_included_in_hse06_ev": 0.33, "bonds_of_the_added_Rh": "N at 1.87, N at 1.88, N at 1.92, N at 2.19, N at 2.29 Å", "other_minima": [{"uncorrected_energy_over_this_in_hse06_ev": 0.44, "unpaired_electrons": 2, "carriers": "some trapped elsewhere in the film"}], "unpaired_electrons_tried_in_either_method": [0, 2, 4], "starts": {"HSE06": 6, "r²SCAN": 18}, "largest_force_ev_per_angstrom": 0.022, "relaxed_positions_of_atoms_that_moved_over_0.15_angstrom": {"N31": [1.96, 1.25, 0.28], "N40": [3.58, 3.79, 2.03], "N54": [4.57, 2.44, 10.58], "N56": [4.3, 0.72, 2.23], "Rh112": [3.12, 2.05, 1.53]}}, {"charge": "0", "unpaired_electrons": 1, "carriers": "on or beside the defect", "lowest_of_the_charges_tried_at_fermi_levels": "above 0.60 eV and below 1.53 eV", "formation_energy_in_r2scan_ev": 5.01, "bonds_of_the_added_Rh": "N at 1.96, N at 1.96, N at 1.97, N at 2.16, N at 2.31 Å", "atoms_with_most_spin": [{"atom": "Rh112", "spin": 0.5}, {"atom": "N40", "spin": 0.21, "from_the_added_atom_angstrom": 2.0, "bonds": "Si at 1.70, Si at 1.71, Rh at 1.96 Å"}, {"atom": "N31", "spin": 0.17, "from_the_added_atom_angstrom": 2.0, "bonds": "Si at 1.71, Si at 1.72, Rh at 1.96 Å"}], "other_minima": [{"uncorrected_energy_over_this_in_hse06_ev": 0.79, "unpaired_electrons": 3}], "unpaired_electrons_tried_in_either_method": [1, 3, 5], "starts": {"HSE06": 2, "r²SCAN": 13}, "largest_force_ev_per_angstrom": 0.04, "relaxed_positions_of_atoms_that_moved_over_0.15_angstrom": {"N31": [1.95, 1.13, 0.27], "N40": [3.71, 3.86, 2.15], "N54": [4.56, 2.45, 10.57], "N56": [4.3, 0.72, 2.23], "Si99": [3.06, 1.98, 9.91], "Rh112": [3.09, 2.11, 1.53]}}, {"charge": "−1", "unpaired_electrons": 2, "carriers": "on or beside the defect", "lowest_of_the_charges_tried_at_fermi_levels": "above 1.53 eV and below 2.85 eV", "formation_energy_in_r2scan_ev": 6.09, "correction_included_in_hse06_ev": 0.11, "bonds_of_the_added_Rh": "N at 1.96, N at 1.98, N at 2.13, N at 2.19, N at 2.50 Å", "atoms_with_most_spin": [{"atom": "Rh112", "spin": 1.33}, {"atom": "N40", "spin": 0.17, "from_the_added_atom_angstrom": 2.0, "bonds": "Si at 1.69, Si at 1.70, Rh at 1.96 Å"}, {"atom": "N56", "spin": 0.15, "from_the_added_atom_angstrom": 2.1, "bonds": "Si at 1.68, Si at 1.69, Rh at 2.13 Å"}, {"atom": "N31", "spin": 0.14, "from_the_added_atom_angstrom": 2.0, "bonds": "Si at 1.69, Si at 1.71, Rh at 1.98 Å"}], "other_minima": [{"uncorrected_energy_over_this_in_hse06_ev": 0.18, "unpaired_electrons": 0}], "unpaired_electrons_tried_in_either_method": [0, 2, 4], "starts": {"HSE06": 2, "r²SCAN": 18}, "largest_force_ev_per_angstrom": 0.01, "relaxed_positions_of_atoms_that_moved_over_0.15_angstrom": {"N21": [1.45, 2.76, 2.97], "N31": [1.97, 1.08, 0.27], "N40": [3.69, 3.89, 2.19], "N56": [4.38, 0.7, 2.33], "Rh112": [3.01, 2.15, 1.58]}}, {"charge": "−2", "unpaired_electrons": 1, "carriers": "on or beside the defect", "lowest_of_the_charges_tried_at_fermi_levels": "above 2.85 eV", "formation_energy_in_r2scan_ev": 8.44, "correction_included_in_hse06_ev": 0.66, "bonds_of_the_added_Rh": "N at 2.06, N at 2.06, N at 2.22, N at 2.26, N at 2.44 Å", "atoms_with_most_spin": [{"atom": "Rh112", "spin": 0.81}], "other_minima": [{"uncorrected_energy_over_this_in_hse06_ev": 0.22, "unpaired_electrons": 1}, {"uncorrected_energy_over_this_in_hse06_ev": 0.37, "unpaired_electrons": 3}], "unpaired_electrons_tried_in_either_method": [1, 3], "starts": {"HSE06": 5, "r²SCAN": 17}, "largest_force_ev_per_angstrom": 0.016, "relaxed_positions_of_atoms_that_moved_over_0.15_angstrom": {"N2": [0.93, 10.1, 10.01], "N21": [1.45, 2.8, 2.98], "N31": [2.01, 0.91, 0.23], "N35": [1.55, 5.74, 3.31], "N40": [3.81, 3.96, 2.27], "N56": [4.38, 0.71, 2.37], "Si73": [0.7, 0.73, 10.92], "Si99": [3.06, 1.94, 9.95], "Rh112": [2.98, 2.25, 1.47]}}, {"charge": "−3", "unpaired_electrons": 2, "carriers": "on or beside the defect", "formation_energy_in_r2scan_ev": 11.3, "correction_included_in_hse06_ev": 1.61, "bonds_of_the_added_Rh": "N at 2.08, N at 2.22, N at 2.27, N at 2.29 Å", "atoms_with_most_spin": [{"atom": "Rh112", "spin": 1.51}], "other_minima": [{"uncorrected_energy_over_this_in_hse06_ev": -0.37, "unpaired_electrons": 2, "carriers": "some trapped elsewhere in the film"}, {"uncorrected_energy_over_this_in_hse06_ev": -0.2, "unpaired_electrons": 4, "carriers": "some trapped elsewhere in the film"}, {"uncorrected_energy_over_this_in_hse06_ev": 0.17, "unpaired_electrons": 2}], "unpaired_electrons_tried_in_either_method": [0, 2, 4], "starts": {"HSE06": 5, "r²SCAN": 24}, "largest_force_ev_per_angstrom": 0.033, "relaxed_positions_of_atoms_that_moved_over_0.15_angstrom": {"N21": [1.11, 3.04, 3.03], "N31": [2.02, 1.13, 0.34], "N35": [1.55, 5.82, 3.3], "N40": [3.65, 3.86, 2.18], "N56": [4.55, 0.63, 2.46], "Si105": [0.11, 1.92, 3.67], "Rh112": [2.81, 1.77, 2.39]}}]}